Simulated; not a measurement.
{"formula": "Ca3Nd2UN6", "space_group": "C2/m", "property": "orbital make-up of the electronic states", "method": {"name": "r²SCAN, with Löwdin's projections of the states", "program": "our DFT code", "known_error": "In our tests on 61 crystals, our DFT code and VASP agreed within 0.05 eV on a centre and 1 point on a share nine times in ten, but another choice of orbitals often changes a share by 10 to 60% of itself, and typically moves a centre by 0.1 eV, or by 0.3 for an early metal's d and 0.7 for a metal's p."}, "notes": ["Our DFT code projects the states on free atoms' orbitals, made orthogonal by Löwdin's method, and our own script averages over energy, so counts and shares are approximate.", "A shell's centre is the mean energy of the middle 80% of its filled states, over all its element's atoms, and its marks are the means around their 10% and 90% points. Its count includes its share of the bonds, so a formally empty shell has one too.", "What a shell has below the lowest energy that is counted, as in the 2s bands of N, O and F, is left out, so its count can be short.", "Energies are from the valence-band top, and states are counted down to −12 eV. A shell may have gaps between its marks, so its centre is a mean and needn't be a level. Weight in a distant band can pull a mark far out, and the centre too.", "In reality the 5f states of U are much changed by spin–orbit coupling and by correlation, which are left out, so their figures are only a rough guide.", "The shares of the highest filled and the lowest empty state are means over any states that are degenerate with them. Those within 0.3 eV can differ, since a flatter band nearby can outweigh that state.", "The rest of the states lies in shells that aren't named, such as most elements' outer s, or in no orbital, as between the atoms. Most metals' empty p shells aren't projected on, so their neighbours' counts and shares take in part of that weight.", "The empty d shell of Ca is projected on for the shares, and not for the counts.", "The d shells of Ca, Nd and U are wide enough to take in part of the neighbours' states, so their weight in the filled states can be too high.", "The remaining notes are on the crystal's structure and ground state.", "Nd is calculated as trivalent, with its 4f electrons held in the core, so their moment and levels are left out. Its PAW file is pslibrary's, regenerated with an added f projector that was set by agreement with VASP.", "In our tests against measurement, r²SCAN bound U₂N₃ too strongly, by 0.12 to 0.15 eV per atom, though it had UN's formation energy right.", "The gap in r²SCAN is typically 20 to 30% too narrow, by our tests.", "With spin–orbit coupling a gap in r²SCAN is usually too narrow, so it needn't be nearer the real one than the gap without.", "The ground state's values with spin–orbit coupling are our DFT code's without it, plus the changes that VASP finds in r²SCAN, since our DFT code can't add it with our PAW files that hold 4f electrons in the core."], "caution": "The crystal's structure or ground state is in some doubt; see the notes after the results.", "values": {"filled_shells": {"Nd 5d": {"electrons_per_atom": 1.6, "centre_eV": -1.7, "lower_mark_eV": -6.0, "upper_mark_eV": -0.5}, "U 6d": {"electrons_per_atom": 2.0, "centre_eV": -2.24, "lower_mark_eV": -3.0, "upper_mark_eV": -1.3}, "U 5f": {"electrons_per_atom": 2.6, "centre_eV": -0.99, "lower_mark_eV": -3.1, "upper_mark_eV": -0.4}, "N 2p": {"electrons_per_atom": 4.2, "centre_eV": -1.3, "lower_mark_eV": -2.5, "upper_mark_eV": -0.3}}, "shares_within_0.3_eV_of_the_valence_band_top_percent": {"N 2p": 77, "Ca 3d": 10, "U 5f": 5, "Nd 5d": 2, "the rest": 6}, "shares_within_0.3_eV_of_the_conduction_band_bottom_percent": {"U 5f": 79, "Nd 5d": 11, "Ca 3d": 7, "N 2p": 2, "the rest": 1}, "shares_of_the_highest_filled_state_percent": {"N 2p": 79, "Ca 3d": 10, "U 5f": 5, "the rest": 6}, "shares_of_the_lowest_empty_state_percent": {"U 5f": 64, "Nd 5d": 17, "Ca 3d": 14, "N 2p": 2, "U 6d": 1, "the rest": 1}}, "structure": {"cell": {"a": 6.171, "b": 10.699, "c": 6.085, "beta": 109.85}, "sites": [["Ca", "2a", 0, 0, 0], ["Ca", "4g", 0, 0.3379, 0], ["Nd", "4h", 0, 0.1672, 0.5], ["U", "2d", 0, 0.5, 0.5], ["N", "4i", 0.2754, 0, 0.7177], ["N", "8j", 0.2243, 0.3505, 0.7251]], "relaxed_in": "r²SCAN", "starting_structure": "a calculated one from the Alexandria database"}, "ground_state": {"method": "r²SCAN", "program": "our DFT code", "energy_above_hull_meV_per_atom": 8, "magnetic_order_without_4f_moments": "none"}, "notes_on_the_results": {"notes": ["The remaining notes are on the crystal's structure and ground state.", "The ground state's band edges weren't searched for again with spin–orbit coupling, so its gap with that may be too wide."]}, "run_times": {"this_property": ["Our DFT code, r²SCAN single point with density of states, 2 runs (12 atoms, 5×5×5 k-mesh, 1,210-point k-mesh for the density of states): 37 s to 1.9 min each on 16 vCPUs (Intel Xeon).", "Of these, the runs added for the analysis of the shells (methods run: r²SCAN) used 9.9 vCPU-minutes.", "Of these, the runs added for the analysis of the band edges (methods run: r²SCAN) used 31 vCPU-minutes.", "A calculation may also rest on runs that weren't added for it."]}}